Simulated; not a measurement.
{"defect": "a vacancy of Se", "passivant": "O", "place": "1.6 Å into the monolayer WSe₂ from interface 1, monolayer WSe₂ under amorphous Al₂O₃", "stack": "amorphous Al₂O₃ on monolayer WSe₂", "series": ["the passivants of one Se vacancy (at Se30, a vacancy of Se) in a stack of amorphous Al₂O₃ on monolayer WSe₂, by the passivant"], "model": "The clean cell has 220 atoms and is 13.2 × 11.4 Å in the plane. It repeats 6 Å of monolayer WSe₂ and 13 Å of amorphous Al₂O₃, with no vacuum. The periodic stack alternates unstrained monolayer WSe₂ with amorphous Al₂O₃, whose outermost O atoms are 11 Å apart, across van der Waals gaps. The oxide's faces have 2.7 H atoms per nm², in six hydroxyl groups and one water molecule that is bound to Al. The oxide was melted and quenched alone, between flat walls, on the learned potential NEP89, and then annealed on the learned potential PET-MAD, while a restraint kept the film from polarising along the normal. This one was chosen from 8 that r²SCAN+rVV10 relaxed, by their energies, gaps, built-in fields and odd coordinations. r²SCAN+rVV10 aged it by keeping whichever of 126 local disturbances lowered it, and relaxed its atoms and its period. It is one model of many possible local structures.", "method": "Plane-wave PAW DFT in our DFT code, with waves that fade out about a cutoff of 510 eV and end at 561, the one k-point (¼, ¼, ¼) and 0.01 eV of Gaussian smearing. The meta-GGA r²SCAN and the screened hybrid HSE06 each relaxed all the atoms, at a fixed lattice. In this stack r²SCAN has rVV10 and HSE06 has D3(BJ), and the others have no dispersion. In the model that corrects for periodic images, the sheet has its bulk crystal's permittivities over one layer's spacing, and a further 0.6 Å of vacuum, with smoothed edges, parts it from the insulator on each side. That width was fitted to the far atoms' potentials in 58 charged states of such stacks with glasses, and in five with h-BN. The learned potential PET-MAD, which knows no charge, relaxed 48 starts of the bare defect and 42 with the passivant, and proposed their forms. Rough neutral single points, and then the relaxed states' orbitals, suggested which charges could be stable with the Fermi level between about -0.2 and 2.0 eV on HSE06's scale below. No charge past ±4 was tried, nor past ±2 in a cell that differs from the clean one only by an O atom or an added H. r²SCAN relaxed the likeliest forms, and any that were built by rule, with the charge +2, +1, 0, −1, −2, −3 or −4 when bare and +1, 0, −1, −2, −3 or −4 with the passivant. In each charge that the bare defect or the passivated one held, it also relaxed any new form among the lowest two that another learned potential found from those forms and 32 or more distortions. For the bare and the passivated defect that search had two rounds, whose starts and forms are counted together, repeats included. The second had more and other distortions, and handed up to twice as many forms to r²SCAN. Where the sheet had slid so far as to carry the defect to another site, a further start had it put back. HSE06 relaxed the lowest of them, and further starts. Each charge's lowest state was then solved again with a free spin and a search for lower electronic states. A charge counts only if it stays at the defect, and its periodic images are removed by this study's own solution of Komsa and Pasquarello's model for layered dielectrics. The single points are only of the charges that HSE06 holds. So small a cell can't show a shallow level. A layer's band edges are calculated apart, in the same functional on a k-mesh, and lined up by the potential at its inner atoms. They are the bulk material's, and lack a thin layer's confinement, though a monolayer's are those of the lone sheet. A crystal's have r²SCAN's shift from spin–orbit coupling, which nothing else has, and a glass's lie in the tails of its bands. No energy has vibrations or temperature.", "known_errors": "Against 10 measured activation energies of H₂'s reaction with dangling bonds and of the H's loss, with zero-point terms, HSE06 was 0.35 eV off on average (16% of their size). That missed our marks, but beat predicting no change between like cases. The others' mean misses were: HISS 0.36 eV (17%), r²SCAN 0.39 eV (18%). At the Si and Ge of a channel, its barriers counted from H₂ in the gas were on average 0.33 eV too low (21%), and its energies to free an H atom 0.48 eV too high (18%). Some of the measured barriers count from H₂ dissolved in the oxide, which could move that first error by 0.1 eV (6%) either way. Those are all in Si, SiGe, SiC or SiO₂, and no other material's, passivant's or step's energy was checked. r²SCAN's anharmonic X–H stretches were on average 2.6% from 12 measured ones, some of them on free surfaces. That failed our check, as it did no better between like cases than predicting no change. Against 10 measured levels of dangling bonds at Si and SiC under SiO₂, HSE06 was 0.58 eV off on average (28% of the gap). That failed our check, as it did no better between like cases than predicting no change. On Si its +1/0 levels were on average 0.31 eV too low (28%), and its 0/−1 levels 0.13 eV too high (12%). On SiC those of a C adatom over a second-layer C, which may not be the measured centre, were 2.01 eV too high (62%). Against 46 measured levels of main-group defects in bulk crystals, placed in the middle of such stacks' channels, HSE06 gave a value for 43, and was 0.13 eV off on average (7% of the gap). That missed our marks, but beat predicting no change between like cases. Against 24 measured levels of transition metals placed likewise, HSE06 was 0.18 eV off on average (13% of the gap). That passed our check. Against 9 measured levels in insulators, which are less surely assigned, HSE06 gave a value for 7, and was 0.54 eV off on average (8% of the insulator's calculated gap), mostly too low. That missed our marks, but beat predicting no change between like cases. Against 36 measured valence offsets at insulators, HSE06 was 0.73 eV off on average (36% of their size), mostly too low. That missed our marks, but beat predicting no change between like cases. HSE06's isotropic hyperfine couplings were a median of 22% from 9 measured ones. That missed our marks, but beat predicting no change between like cases. A 4×4 k-mesh moved r²SCAN's formation energies of seven defects by up to 0.03 eV (about 1%) in a stack on Si that is 12 Å wide, and a Si vacancy's by 0.18 eV (about 5%) in one of 11 Å. The search for forms had one round unless the method says two, and it can miss a lower one, above all in a glass. After one round, a harder search put some charge over 0.1 eV lower in r²SCAN in 18 of 70 random defects, by 0.55 eV on average (19% of those formation energies) and up to 1.3. After two, a third round did so in 8 of 50 others, by 0.47 eV on average (23% of those formation energies) and up to 1.0. A state with fewer than two unpaired electrons had our DFT code's light search for lower electronic states, and its standard one lowered none of 180 such states. In 139 defects, VASP's r²SCAN levels on the same structures differed by 0.02 eV on average (0.8% of the first layer's HSE06 gap). In 73 cases drawn at random, a wider search from another seed found a passivated form over 0.1 eV lower in r²SCAN for 21, by up to 3.44 eV (74% of its binding energy). In 69 cases, VASP's r²SCAN binding energy on the same structures differed by 0.03 eV on average (0.5%).", "notes": ["At a level outside the gap of monolayer WSe₂, one of the two charges would in time give its carrier to those bands. It stays at the defect here, since this thin cell's gap is wider or its own atoms hold it.", "Bare: In HSE06's charge 0 and −2 the whole sheet has slid along the film, as only so small a cell allows. That is in its energy.", "With the passivant: In HSE06's charge −1, −2 and −3 the whole sheet has slid along the film, as only so small a cell allows. That is in its energy.", "With the passivant: In HSE06 the far atoms' potential fits the model of charge −2 and −3 poorly, so its correction is less sure."], "conventions": "Edges, levels and orbitals count from each functional's own valence edge of monolayer WSe₂, where that layer comes nearest to the bare defect. A built-in field makes that edge vary with depth, which moves any energy that changes the charge. A binding energy is what it takes to remove the passivant, and a reaction energy is negative where passivation gives energy off. An energy at an edge or at mid-gap has the Fermi level there in monolayer WSe₂, and each defect in its lowest held charge. Atoms keep their numbers in the clean stack, added ones follow those, and z runs across the layers. Each near atom is at its periodic image nearest the defect, so a bond may cross the cell's edge. An IAO charge is an atom's charge in our DFT code's intrinsic atomic orbitals.", "band_edges_eV": {"HSE06": {"monolayer WSe₂": {"valence": 0.0}, "amorphous Al₂O₃": {"valence": -2.43, "conduction": 3.01}}, "HISS": {"monolayer WSe₂": {"valence": 0.0, "conduction": 1.82}, "amorphous Al₂O₃": {"valence": -3.02, "conduction": 3.49}}, "TASK": {"monolayer WSe₂": {"valence": 0.0, "conduction": 1.49}, "amorphous Al₂O₃": {"valence": -1.91, "conduction": 4.21}}, "r²SCAN": {"monolayer WSe₂": {"valence": 0.0, "conduction": 1.41}, "amorphous Al₂O₃": {"valence": -1.77, "conduction": 2.53}}}, "binding_energy_eV": {"against a free O atom": {"with both in charge 0": {"HSE06": 7.25, "HISS": 7.03, "r²SCAN": 7.53}, "with both in charge −1": {"HSE06": 6.61, "HISS": 6.13, "r²SCAN": 7.0}, "with both in charge −2": {"HSE06": 7.13, "HISS": 6.72, "r²SCAN": 7.57}, "at the valence edge": {"HSE06": 7.25, "HISS": 7.03, "r²SCAN": 7.53}, "at mid-gap": {"HSE06": 7.25, "HISS": 7.03, "r²SCAN": 7.53}, "at the conduction edge": {"HSE06": 7.02, "HISS": 6.7, "r²SCAN": 7.33}}}, "reaction_energy_at_mid-gap_eV": {"exchanging atoms with O₂ molecules": {"HSE06": -4.54, "HISS": -4.5, "r²SCAN": -4.7}, "from H₂O, giving off H₂": {"HSE06": -1.92, "HISS": -1.74, "r²SCAN": -2.21}}, "effect on the gap of monolayer WSe₂": {"bare, it has a deep level in the gap; with the passivant, it has a deep level in the gap": ["HSE06", "HISS", "r²SCAN"], "bare, it has a deep level in the gap; with the passivant, it is neutral across the gap": ["TASK"]}, "lowest_held_charges_as_the_Fermi_level_rises_through_that_gap": {"bare": {"HSE06": ["0", "−1"], "HISS": ["0", "−1"], "TASK": ["0", "−1"], "r²SCAN": ["0", "−1"]}, "passivated": {"HSE06": ["0", "−2"], "HISS": ["0", "−2", "−3"], "TASK": ["0"]}}, "charge_transition_levels_eV": {"bare": {"0/−1": {"HSE06": 1.23, "HISS": 1.16, "TASK": 1.22, "r²SCAN": 1.09}, "−1/−2": {"HSE06": 1.86, "HISS": 1.93, "TASK": 1.87}}, "passivated": {"0/−1, which are never the lowest together in HSE06": {"HSE06": 1.88, "HISS": 2.06, "TASK": 2.57, "r²SCAN": 1.62}, "0/−2": {"HSE06": 1.61, "TASK": 1.82, "r²SCAN": 1.35}, "−1/−2, which are never the lowest together in HSE06": {"HSE06": 1.34, "HISS": 1.35, "TASK": 1.08, "r²SCAN": 1.08}}}, "agreement_of_the_functionals": {"spread_of_the_binding_energy_at_mid-gap": "0.50 eV, or 7% of HSE06's binding energy", "all_give_the_reaction_with_the_elements_one_sign": true}, "bare_at_mid-gap_in_HSE06": [{"charge": "0", "net_spin_moment_mu_B": 0, "atoms": [{"atom": "W41", "bonds_angstrom": {"Se31": 2.496, "Se5": 2.498, "Se34": 2.514, "Se33": 2.53, "Se4": 2.534, "W29": 3.078, "W1": 3.091}, "iao_charge": 0.3, "iao_charge_in_the_clean_stack": 0.32}, {"atom": "W29", "bonds_angstrom": {"Se31": 2.493, "Se19": 2.513, "Se47": 2.518, "Se46": 2.525, "Se18": 2.528, "W41": 3.078, "W1": 3.089}, "iao_charge": 0.3, "iao_charge_in_the_clean_stack": 0.32}, {"atom": "W1", "bonds_angstrom": {"Se31": 2.495, "Se3": 2.51, "Se16": 2.516, "Se15": 2.522, "Se2": 2.526, "W29": 3.089, "W41": 3.091}, "iao_charge": 0.3, "iao_charge_in_the_clean_stack": 0.32}], "distances_across_the_defect_angstrom": {"W41–W29": 3.08, "W29–W1": 3.09, "W41–W1": 3.09}, "largest_move_of_a_host_atom_angstrom": {"within 5 Å": 0.59, "beyond": 0.6}, "localised_orbitals": [{"eV": 1.49, "spin": "both", "filling": 0.0, "share_on_the_near_atoms": 0.72, "largest_shares": {"W1": 0.27, "W41": 0.14, "W29": 0.14}}, {"eV": 1.56, "spin": "both", "filling": 0.0, "share_on_the_near_atoms": 0.71, "largest_shares": {"W29": 0.23, "W41": 0.22, "W1": 0.1}}], "included_correction_for_periodic_images_eV": 0.0}], "passivated_in_HSE06": [{"charge": "0", "net_spin_moment_mu_B": 0, "atoms": [{"atom": "O221", "bonds_angstrom": {"W41": 2.063, "W29": 2.069, "W1": 2.07}, "bond_angles_degrees": [97.0, 97.0, 97.1], "iao_charge": -0.69}], "new_bonds_angstrom": {"W1–O221": 2.07, "W29–O221": 2.07, "W41–O221": 2.06}, "largest_move_of_a_host_atom_angstrom": {"within 5 Å": 0.29, "beyond": 0.2}, "included_correction_for_periodic_images_eV": 0.0, "near_atoms_angstrom": {"O221": [0.0, 0.0, 0.0], "W41": [0.0, 1.79, -1.02], "W29": [-1.54, -0.89, -1.05], "W1": [1.55, -0.88, -1.04], "Se31": [0.01, 0.02, -2.82], "Se15": [1.63, -2.76, 0.65], "Se18": [-3.22, -0.01, 0.64], "Se46": [-2.79, 0.63], "Se33": [-1.6, 2.8, 0.68], "Se4": [1.61, 2.8, 0.67], "Se2": [3.24, 0.0, 0.63], "O184": [-0.12, 3.42], "Al106": [-0.05, -0.32, 3.86], "W48": [0.01, -3.77, -0.99], "W32": [-3.28, 1.9, -0.98], "W9": [3.3, 1.91, -0.98], "O116": [-0.97, -1.86, 3.52]}}, {"charge": "−1", "net_spin_moment_mu_B": 1, "atoms": [{"atom": "O221", "bonds_angstrom": {"Al106": 1.92, "W41": 2.234, "W29": 2.286, "W1": 2.306}, "bond_angles_degrees": [80.8, 83.5, 83.7, 129.9, 130.0, 131.0], "iao_charge": -0.8}, {"atom": "Al104", "bonds_angstrom": {"O210": 1.791, "O209": 1.796, "O201": 1.817, "O183": 1.832}, "bond_angles_degrees": [84.0, 98.7, 100.9, 101.6, 115.5, 148.5], "iao_charge": 1.35, "iao_charge_in_the_clean_stack": 1.34}, {"atom": "O138", "bonds_angstrom": {"Al75": 1.797, "Al102": 1.865, "Al95": 1.911}, "bond_angles_degrees": [100.4, 120.0, 125.1], "iao_charge": -0.89, "iao_charge_in_the_clean_stack": -0.87}, {"atom": "Al106", "bonds_angstrom": {"O147": 1.78, "O184": 1.803, "O116": 1.82, "O221": 1.92}, "bond_angles_degrees": [83.4, 110.4, 111.1, 111.8, 116.4, 120.1], "iao_charge": 1.29, "iao_charge_in_the_clean_stack": 1.32}, {"atom": "O191", "bonds_angstrom": {"Al78": 1.784, "Al110": 1.81, "Al109": 1.855}, "bond_angles_degrees": [91.1, 110.9, 157.1], "iao_charge": -0.91, "iao_charge_in_the_clean_stack": -0.87}, {"atom": "Al111", "bonds_angstrom": {"O137": 1.7, "O158": 1.752, "O141": 1.764, "O168": 1.832}, "bond_angles_degrees": [87.4, 99.4, 99.7, 113.0, 126.9, 128.3], "iao_charge": 1.36, "iao_charge_in_the_clean_stack": 1.34}, {"atom": "O183", "bonds_angstrom": {"Al108": 1.829, "Al104": 1.832, "Al102": 1.839}, "bond_angles_degrees": [95.0, 105.7, 116.4], "iao_charge": -0.89, "iao_charge_in_the_clean_stack": -0.88}], "new_bonds_angstrom": {"W1–O221": 2.31, "W29–O221": 2.29, "W41–O221": 2.23, "Al106–O221": 1.92}, "broken_bonds_angstrom": {"Al104–O138": 2.48, "Al106–O191": 3.18, "Al111–O183": 2.46}, "largest_move_of_a_host_atom_angstrom": {"within 5 Å": 1.1, "beyond": 0.81}, "hirshfeld_spins": {"W29": 0.21, "W1": 0.15, "W41": 0.08, "W17": 0.08}, "hyperfine_couplings_MHz": [{"atom": "O221", "isotope": "O-17", "isotropic": -160.3, "principal_values": [-173.8, -154.0, -153.2]}, {"atom": "W29", "isotope": "W-183", "isotropic": 18.1, "principal_values": [9.3, 14.2, 30.7]}, {"atom": "W1", "isotope": "W-183", "isotropic": 12.0, "principal_values": [6.1, 8.9, 20.9]}, {"atom": "W6", "isotope": "W-183", "isotropic": -7.5, "principal_values": [-11.8, -7.5, -3.2]}], "localised_orbitals": [{"eV": 1.19, "spin": "up", "filling": 1.0, "share_on_the_near_atoms": 0.53, "largest_shares": {"W29": 0.13, "W1": 0.1, "W17": 0.07, "O221": 0.06}}, {"eV": 1.8, "spin": "down", "filling": 0.0, "share_on_the_near_atoms": 0.55, "largest_shares": {"W29": 0.11, "W1": 0.1, "W41": 0.09, "O221": 0.06}}], "included_correction_for_periodic_images_eV": 0.02}, {"charge": "−2", "net_spin_moment_mu_B": 0, "atoms": [{"atom": "O221", "bonds_angstrom": {"Al106": 1.849, "W41": 2.245, "W29": 2.298, "W1": 2.315}, "bond_angles_degrees": [75.4, 76.7, 77.1, 134.0, 134.4, 134.9], "iao_charge": -0.83}, {"atom": "Al74", "bonds_angstrom": {"O197": 1.758, "O176": 1.766, "O167": 1.794, "O152": 1.865}, "bond_angles_degrees": [88.7, 89.2, 94.1, 111.1, 121.9, 142.5], "iao_charge": 1.34, "iao_charge_in_the_clean_stack": 1.32}, {"atom": "O200", "bonds_angstrom": {"Al88": 1.695, "Al66": 1.697}, "bond_angles_degrees": [127.8], "iao_charge": -0.92, "iao_charge_in_the_clean_stack": -0.88}, {"atom": "Al104", "bonds_angstrom": {"O210": 1.795, "O209": 1.807, "O201": 1.819, "O183": 1.855}, "bond_angles_degrees": [83.4, 98.5, 98.5, 100.1, 114.0, 152.1], "iao_charge": 1.35, "iao_charge_in_the_clean_stack": 1.34}, {"atom": "O138", "bonds_angstrom": {"Al75": 1.809, "Al102": 1.866, "Al95": 1.935}, "bond_angles_degrees": [98.4, 120.6, 125.5], "iao_charge": -0.89, "iao_charge_in_the_clean_stack": -0.87}, {"atom": "Al106", "bonds_angstrom": {"O147": 1.776, "O184": 1.81, "O116": 1.832, "O221": 1.849}, "bond_angles_degrees": [82.6, 110.8, 111.3, 112.7, 116.3, 119.1], "iao_charge": 1.29, "iao_charge_in_the_clean_stack": 1.32}, {"atom": "O191", "bonds_angstrom": {"Al78": 1.782, "Al110": 1.806, "Al109": 1.866}, "bond_angles_degrees": [91.0, 110.3, 157.9], "iao_charge": -0.91, "iao_charge_in_the_clean_stack": -0.87}], "new_bonds_angstrom": {"W1–O221": 2.32, "W29–O221": 2.3, "W41–O221": 2.24, "Al98–O114": 2.18}, "broken_bonds_angstrom": {"Al74–O200": 2.89, "Al104–O138": 2.41, "Al106–O191": 3.18}, "largest_move_of_a_host_atom_angstrom": {"within 5 Å": 1.08, "beyond": 1.14}, "localised_orbitals": [{"eV": 1.16, "spin": "both", "filling": 1.0, "share_on_the_near_atoms": 0.45, "largest_shares": {"W29": 0.09, "W1": 0.07, "W41": 0.07, "W17": 0.06}}], "included_correction_for_periodic_images_eV": 0.12}, {"charge": "−3", "net_spin_moment_mu_B": 1, "atoms": [{"atom": "O221", "bonds_angstrom": {"Al106": 1.754, "W41": 2.134, "W29": 2.176}, "bond_angles_degrees": [75.7, 140.3, 141.3], "iao_charge": -0.85}, {"atom": "W1", "bonds_angstrom": {"Se31": 2.49, "Se16": 2.494, "Se3": 2.502, "Se2": 2.515, "Se15": 2.534, "W29": 3.042, "W41": 3.059}, "iao_charge": 0.28, "iao_charge_in_the_clean_stack": 0.32}, {"atom": "Al74", "bonds_angstrom": {"O197": 1.761, "O176": 1.765, "O167": 1.792, "O152": 1.859}, "bond_angles_degrees": [88.7, 88.9, 93.2, 111.4, 120.4, 144.2], "iao_charge": 1.33, "iao_charge_in_the_clean_stack": 1.32}, {"atom": "O200", "bonds_angstrom": {"Al88": 1.696, "Al66": 1.699}, "bond_angles_degrees": [127.8], "iao_charge": -0.92, "iao_charge_in_the_clean_stack": -0.88}, {"atom": "Al106", "bonds_angstrom": {"O221": 1.754, "O147": 1.776, "O184": 1.818, "O116": 1.836}, "bond_angles_degrees": [82.4, 109.4, 111.8, 112.5, 116.3, 120.2], "iao_charge": 1.29, "iao_charge_in_the_clean_stack": 1.32}, {"atom": "O191", "bonds_angstrom": {"Al78": 1.782, "Al110": 1.805, "Al109": 1.878}, "bond_angles_degrees": [90.7, 110.3, 158.4], "iao_charge": -0.92, "iao_charge_in_the_clean_stack": -0.87}], "new_bonds_angstrom": {"W29–O221": 2.18, "W41–O221": 2.13, "Al98–O114": 2.18}, "broken_bonds_angstrom": {"Al74–O200": 2.82, "Al106–O191": 3.15}, "largest_move_of_a_host_atom_angstrom": {"within 5 Å": 1.22, "beyond": 1.2}, "hirshfeld_spins": {"W1": 0.59, "W41": 0.09}, "hyperfine_couplings_MHz": [{"atom": "W1", "isotope": "W-183", "isotropic": 29.3, "principal_values": [-6.1, 35.5, 58.4]}, {"atom": "W41", "isotope": "W-183", "isotropic": -20.4, "principal_values": [-30.0, -17.9, -13.4]}, {"atom": "W29", "isotope": "W-183", "isotropic": -17.4, "principal_values": [-24.3, -15.5, -12.3]}, {"atom": "O221", "isotope": "O-17", "isotropic": -8.0, "principal_values": [-19.5, -3.2, -1.5]}], "localised_orbitals": [{"eV": 0.97, "spin": "up", "filling": 1.0, "share_on_the_near_atoms": 0.49, "largest_shares": {"W1": 0.27, "W17": 0.05, "O221": 0.05, "W12": 0.05}}, {"eV": 1.39, "spin": "down", "filling": 1.0, "share_on_the_near_atoms": 0.41, "largest_shares": {"W17": 0.09, "W29": 0.09, "W42": 0.08, "W12": 0.08}}, {"eV": 1.68, "spin": "up", "filling": 1.0, "share_on_the_near_atoms": 0.53, "largest_shares": {"W1": 0.13, "W41": 0.11, "W29": 0.1, "W12": 0.08}}, {"eV": 2.53, "spin": "down", "filling": 0.0, "share_on_the_near_atoms": 0.53, "largest_shares": {"W1": 0.18, "W41": 0.08, "W29": 0.06, "W32": 0.05}}], "included_correction_for_periodic_images_eV": 0.42}], "higher_forms_with_the_passivant": {"charge 0": {"r²SCAN": [{"eV_higher": 0.45, "net_spin_moment_mu_B": 0, "new_bonds_angstrom": {"W1–O221": 2.27, "W29–O221": 2.25, "W41–O221": 2.23, "Al78–O208": 2.29, "Al106–O221": 2.05}, "broken_bonds_angstrom": {"Al104–O138": 2.47, "Al106–O191": 3.16, "Al111–O183": 2.43}}]}, "charge −2": {"r²SCAN": [{"eV_higher": 0.08, "net_spin_moment_mu_B": 0, "new_bonds_angstrom": {"W1–O221": 2.35, "W29–O221": 2.32, "W41–O221": 2.26, "Al106–O221": 1.86}, "broken_bonds_angstrom": {"Al104–O138": 2.42, "Al106–O191": 3.19}}]}, "charge −3": {"r²SCAN": [{"eV_higher": 0.24, "net_spin_moment_mu_B": 1, "new_bonds_angstrom": {"W1–O221": 2.38, "W29–O221": 2.31, "W41–O221": 2.25, "Al106–O221": 1.84}, "broken_bonds_angstrom": {"Al106–O191": 3.2}}]}}, "charges_tried_and_not_held_with_the_passivant": {"HSE06": {"+1": "a hole lay in the stack's own filled states, wholly or in part"}, "r²SCAN": {"+1": "a hole lay in the stack's own filled states, wholly or in part"}}, "run_times": ["r²SCAN relaxation in our DFT code, 20 runs (219 to 220 atoms): 133 to 2,478 s each on 16 vCPUs (AMD EPYC, AMD EPYC 9755, Intel Xeon, Intel Xeon 6975P-C).", "search of the defect's forms with the learned potential PET-MAD, 4 runs (219 to 220 atoms): 198 to 338 s each on 16 vCPUs (AMD EPYC, Intel Xeon).", "r²SCAN single point with a search for lower states in our DFT code, 4 runs (219 to 220 atoms): 331 to 660 s each on 16 vCPUs (AMD EPYC, AMD EPYC 9755, Intel Xeon, Intel Xeon 6975P-C).", "r²SCAN rough single points on the proposed forms in our DFT code, 4 runs (219 to 220 atoms): 75 to 156 s each on 16 vCPUs (AMD EPYC 9755, Intel Xeon).", "relaxations with a learned potential, and not DFT, 12 runs (219 to 220 atoms): 3 to 10 s each on one shared H100.", "r²SCAN relaxation in our DFT code, 24 runs (219 to 220 atoms): 13 to 34 s each on one H100.", "HSE06 relaxation in our DFT code (220 atoms): 34 s on one H200.", "HSE06 single point with a search for lower states in our DFT code (220 atoms): 45 s on one H200.", "HSE06 relaxation in our DFT code, 12 runs (219 to 220 atoms): 18 to 81 s each on one H100.", "HSE06 single point with a search for lower states in our DFT code, 7 runs (219 to 220 atoms): 41 to 54 s each on one H100.", "HISS single point with a search for lower states in our DFT code, 8 runs (219 to 220 atoms): 62 to 218 s each on one H100.", "TASK single point with a search for lower states in our DFT code, 7 runs (219 to 220 atoms): 16 to 24 s each on one H100.", "TASK single point with a search for lower states in our DFT code (220 atoms): 304 s on 16 vCPUs (AMD EPYC).", "r²SCAN single point with a search for lower states in our DFT code, 5 runs (220 atoms): 15 to 21 s each on one H100."]}